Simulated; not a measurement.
{"formula": "TmScO2Te", "space_group": "P2_1/m", "property": "relaxed structure and formation energy", "method": {"name": "r²SCAN", "program": "our DFT code", "known_error": "On compounds of trivalent lanthanides with 4f in the core in our tests, it missed measured volumes by 1.5% and five formation enthalpies by 0.1 eV per atom on average. Its competing phases and elements may have used any of our builds. Put on one zero, their energies agreed within 0.13 meV per atom in nine of ten, but about one magnetic run in fifty ended in another state."}, "notes": ["A learned potential took the relaxation's first steps, and DFT finished it. No distortion of lower symmetry was looked for, except any that an order of spins or orbitals brings, so the crystal may be unstable against one.", "The values with spin–orbit coupling rest on a further run, with no atom moved. All the others leave it out. In our tests on six compounds, our DFT code and VASP differed by 0.01 eV per atom on average in the coupling's effect on the formation energy.", "The hull is built from a list of measured and predicted phases of these elements, in the same method. Most of those were relaxed by a learned potential and then loosely by DFT, which in a few left the potential's cell as it was.", "A label such as O1 counts that element's sites, in the structure's order.", "Our list of phases has no other structure of this formula, so none was compared.", "Tm is calculated as trivalent, with its 4f electrons held in the core, so their moment and levels are left out. Its PAW file is pslibrary's, regenerated with an added f projector that was set by agreement with VASP.", "Holding 4f in the core leaves false steps in formation energy from one lanthanide to the next. In our tests against measurement, and relative to La₂O₃, the sesquioxides in plain r²SCAN are bound too weakly by 0.4 eV for each Pr, 0.25 for Nd and 0.1 for Sm, and too strongly by up to 0.1 for Tb to Er and 0.2 for Tm. Gd's and Lu's, with 4f in the valence, are 0.15 and 0.2 too weak on that scale. The steps are smaller in alloys. The energy above the hull mostly cancels these steps. A frozen 4f shell overstates the lanthanides' contraction. In our r²SCAN tests against measured cells, insulators' volumes were typically 2% too large with Pr or Nd and 1 to 2% too small with Dy to Tm, against 0.5% too large with Y, La or Lu. Tm's empty 4f level may really lie below the conduction band, and narrow the gap.", "The gap in r²SCAN is typically 20 to 30% too narrow, by our tests.", "With spin–orbit coupling a gap in r²SCAN is usually too narrow, so it needn't be nearer the real one than the gap without.", "Its values with spin–orbit coupling are our DFT code's without it, plus the changes that VASP finds in r²SCAN, since our DFT code can't add it with our PAW files that hold 4f electrons in the core."], "values": {"formation_energy_eV_per_atom": -3.199, "energy_above_hull_meV_per_atom": 0, "band_gap_eV": 1.7, "gap_is_direct": false, "least_direct_gap_eV": 2.3, "density_g_per_cm3": 6.82, "volume_Å3_per_atom": 18.18, "magnetic_order_without_4f_moments": "none", "formation_energy_with_spin_orbit_eV_per_atom": -3.189, "band_gap_with_spin_orbit_eV": 1.59, "least_direct_gap_with_spin_orbit_eV": 2.21, "dimensions_of_bonding": 3, "is_polar": false, "nearest_neighbours_Å": {"Sc–O": 2.05, "Tm–O": 2.19, "Sc–Te": 3.0}, "neighbours": {"Tm": "4 O (2 at 2.19, 1 at 2.22 and 1 at 2.25 Å) and 3 Te (1 at 3.08 and 2 at 3.23 Å) [1 more Te at 3.94 Å]", "Sc": "4 O (1 at 2.05, 1 at 2.06 and 2 at 2.14 Å), 3 Te (1 at 3.00 and 2 at 3.31 Å) and 2 Sc at 3.27 Å", "O1": "1 Sc at 2.05 Å and 3 Tm (2 at 2.19 and 1 at 2.22 Å)", "O2": "3 Sc (1 at 2.06 and 2 at 2.14 Å) and 1 Tm at 2.25 Å", "Te": "3 Sc (1 at 3.00 and 2 at 3.31 Å) and 3 Tm (1 at 3.08 and 2 at 3.23 Å)"}, "shortest_distances_of_other_pairs_Å": {"Tm–Sc": 3.36, "Tm–Tm": 3.42}, "lowest_mixture_of_other_formulas": [{"formula": "Tm2O2Te", "space_group": "I4/mmm", "share_of_atoms": 0.5, "formation_energy_eV_per_atom": -3.317, "structure_is_by_analogy": true}, {"formula": "Sc2O3", "space_group": "Ia-3", "share_of_atoms": 0.333, "formation_energy_eV_per_atom": -3.857, "structure_is_from": "the Materials Project"}, {"formula": "Sc2Te3", "space_group": "Fddd", "share_of_atoms": 0.167, "formation_energy_eV_per_atom": -1.443, "structure_is_from": "the Materials Project"}], "energy_above_that_mixture_meV_per_atom": -15}, "structure": {"cell": {"a": 6.556, "b": 3.947, "c": 7.372, "beta": 107.6}, "sites": [["Tm", "2e", 0.1721, 0.25, 0.4249], ["Sc", "2e", 0.1462, 0.25, 0.9128], ["O", "2e", 0.9805, 0.25, 0.6275], ["O", "2e", 0.9848, 0.25, 0.1134], ["Te", "2e", 0.5423, 0.25, 0.2489]], "relaxed_in": "r²SCAN", "before_relaxation": {"source": "a calculated one from the Alexandria database", "space_group": "P2_1/m", "cell": {"a": 6.594, "b": 3.973, "c": 7.415, "beta": 107.52}, "sites": [["Tm", "2e", 0.1737, 0.25, 0.4257], ["Sc", "2e", 0.1457, 0.25, 0.912], ["O", "2e", 0.9792, 0.25, 0.6266], ["O", "2e", 0.9859, 0.25, 0.1142], ["Te", "2e", 0.5429, 0.25, 0.2469]]}}, "notes_on_the_results": {"notes": ["Through its 4 O and 3 Te, Tm shares a face with 1 Sc, edges with 6 Tm and 3 Sc, and corners with 6 Sc. Through its 4 O and 3 Te, Sc shares a face with 1 Tm, edges with 3 Tm and 6 Sc, and corners with 6 Tm.", "The formation energy is relative to hcp Tm (taken without spin, though weak 5d moments would lower that metal by about 25 meV per atom in r²SCAN with 4f frozen), hcp Sc (ferromagnetic in r²SCAN, unlike the real metal; the moments lower that metal by about 40 meV per Sc atom), O₂ molecules and trigonal Te.", "No moments survive from a start with parallel spins.", "The band gap is indirect, from Γ to a point near k = (0.5, 0.45, −0.5). The least direct gap lies at Γ. Here k is in the reciprocal axes of the conventional cell.", "In VASP's r²SCAN, the gap with spin–orbit coupling is 1.58 eV, against 1.69 eV without it. Its band edges weren't searched for again with spin–orbit coupling, so its gap with that may be too wide."]}, "run_times": {"relaxation_and_ground_state": ["The learned potential PET-OMat, first guess at the structure, which DFT may not use (10 atoms): 10 s on 4 vCPUs (AMD EPYC).", "Our DFT code, r²SCAN single point, 2 runs (10 atoms): 11 s (48 k-points, spin-polarised) and 17 s (210 k-points) on 4 vCPUs (Intel Xeon).", "Our DFT code, r²SCAN relaxation (10 atoms, 48 k-points, 6 steps): 13 s on 4 vCPUs (Intel Xeon).", "Our DFT code, r²SCAN single point with band energies (10 atoms, 50 k-points, bands at 121 k-points): 11 s on 16 vCPUs (Intel Xeon).", "Our DFT code, r²SCAN single point with band energies, 2 runs (10 atoms, 50 k-points): 9 s (bands at 19 k-points) and 9 s (bands at 9 k-points) on 4 vCPUs (Intel Xeon)."]}}